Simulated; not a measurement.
{"formula": "CdZn(SeCN)4", "space_group": "I-4", "property": "relaxed structure and formation energy", "method": {"name": "r²SCAN", "program": "dft", "known_error": "On compounds other than oxides and halides in our tests, it missed measured formation enthalpies by 0.06 eV per atom and volumes by 1.6% on average. Its competing phases and elements may have used any of our builds. Put on one zero, their energies agreed within 0.13 meV per atom in nine of ten, but about one magnetic run in fifty ended in another state."}, "notes": ["A learned potential took the relaxation's first steps, and DFT finished it. No distortion of lower symmetry was looked for, except any that an order of spins or orbitals brings, so the crystal may be unstable against one.", "The hull is built from a list of measured and predicted phases of these elements, in the same method. Most of those were relaxed by a learned potential and then loosely by DFT, which in a few left the potential's cell as it was.", "Our list of phases has no other structure of this formula, so none was compared.", "The gap in r²SCAN is typically 20 to 30% too narrow, by our tests."], "structure": {"cell": {"a": 11.307, "c": 4.833}, "sites": [["Cd", "2a", 0, 0, 0], ["Zn", "2c", 0, 0.5, 0.25], ["C", "8g", 0.0686, 0.283, 0.8901], ["N", "8g", 0.0408, 0.365, 0.0195], ["Se", "8g", 0.1151, 0.1587, 0.6856]], "relaxed_in": "r²SCAN", "before_relaxation": {"source": "a measured one from the Crystallography Open Database", "space_group": "I-4", "cell": {"a": 11.331, "c": 4.631}, "sites": [["Cd", "2a", 0, 0, 0], ["Zn", "2c", 0, 0.5, 0.25], ["C", "8g", 0.0737, 0.282, 0.888], ["N", "8g", 0.0449, 0.3641, 0.013], ["Se", "8g", 0.1221, 0.1535, 0.6828]]}}, "values": {"formation_energy_eV_per_atom": 0.11, "energy_above_hull_meV_per_atom": 346, "cohesive_energy_eV_per_atom": 4.34, "band_gap_eV": 3.56, "gap_is_direct": false, "least_direct_gap_eV": 3.76, "density_g_per_cm3": 3.21, "volume_Å3_per_atom": 22.07, "magnetic_order": "none", "dimensions_of_bonding": 3, "is_polar": false, "nearest_neighbours_Å": {"C–N": 1.16, "C–Se": 1.8, "Zn–N": 1.95, "Cd–Se": 2.69}, "neighbours": {"Cd": "4 Se at 2.69 Å [CdSe₄ tetrahedron]", "Zn": "4 N at 1.95 Å [ZnN₄ tetrahedron]", "C": "1 N at 1.16 Å and 1 Se at 1.80 Å (N–C–Se 178°)", "N": "1 C at 1.16 Å and 1 Zn at 1.95 Å (C–N–Zn 177°)", "Se": "1 C at 1.80 Å and 1 Cd at 2.69 Å (C–Se–Cd 94°)"}, "lowest_mixture_of_other_formulas": [{"formula": "N2", "space_group": "Pa-3", "share_of_atoms": 0.286, "formation_energy_eV_per_atom": -0.016, "structure_is_from": "the Materials Project"}, {"formula": "C", "share_of_atoms": 0.286}, {"formula": "CdSe", "space_group": "P6_3mc", "share_of_atoms": 0.143, "formation_energy_eV_per_atom": -0.765, "structure_is_from": "the Materials Project"}, {"formula": "ZnSe", "space_group": "F-43m", "share_of_atoms": 0.143, "formation_energy_eV_per_atom": -0.851, "structure_is_from": "the Materials Project"}, {"formula": "Se", "share_of_atoms": 0.143}], "energy_above_that_mixture_meV_per_atom": 346}, "measured": ["Measured at 291 K: a = 11.331 Å and c = 4.631 Å (Sun et al., Acta Crystallographica E, 2006; COD 2208502). The relaxed volume is 3.9% larger. In the measured cell, the relaxed fractional coordinates put every atom within 0.10 Å of its measured place.", "Measured: density 3.338 g/cm³ (tetragonal, single crystal, X-ray density).", "Measured: volume 21.24 Å³/atom (291 K, diffraction)."], "notes_on_the_results": {"notes": ["The formation energy is relative to hcp Cd, hcp Zn, graphite, N₂ molecules and trigonal Se.", "The relaxed crystal is itself among the listed phases, one from the Materials Project, and the Materials Project or the COD lists a sample in its space group.", "No moments survive from a start with parallel spins.", "The band gap is indirect, from the zone-boundary point k = (0.5, 0, 0.5) to Γ. The least direct gap lies at Γ. Here k is in the reciprocal axes of the conventional cell."]}, "run_times": {"relaxation_and_ground_state": ["r²SCAN single point, 2 runs (14 atoms): 19 s (45 k-points, spin-polarised) and 27 s (160 k-points) on 4 vCPUs (AMD EPYC).", "r²SCAN relaxation (14 atoms, 45 k-points, 5 steps): 19 s on 4 vCPUs (AMD EPYC).", "r²SCAN single point with band energies, 2 runs (14 atoms, 45 k-points): 20 s (bands at 37 k-points) and 21 s (bands at 25 k-points) on 4 vCPUs (AMD EPYC).", "Together these used 7.1 vCPU-minutes."]}}